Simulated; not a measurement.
{"formula": "Sc2HfCo2", "space_group": "C2/c", "property": "magnetic ground state among collinear orders", "method": {"name": "r²SCAN", "program": "dft", "known_error": "On metals of V to Ni other than oxides and halides in our tests, it told rightly whether a magnet has a net moment or is an antiferromagnet in 82 of 96, made strong magnets' net moments 14% too large on average, and gave moments to 13 of 22 that have no magnetic order. Its competing phases and elements may have used any of our builds. Put on one zero, their energies agreed within 0.13 meV per atom in nine of ten, but about one magnetic run in fifty ended in another state."}, "notes": ["The values leave out spin–orbit coupling.", "r²SCAN puts the magnetic metals Cr, Fe and Co too low in energy beside many of their compounds, so one that has been made can seem unstable, most of all where that element is among its competing phases.", "This is the lowest state found from ten collinear starts."], "structure": {"cell": {"a": 9.373, "b": 5.215, "c": 7.387, "beta": 104.17}, "sites": [["Sc", "8f", 0.148, 0.1483, 0.1477], ["Hf", "4e", 0, 0.6342, 0.25], ["Co", "8f", 0.1445, 0.3456, 0.4986]], "relaxed_in": "r²SCAN", "starting_structure": "a calculated one from the Alexandria database"}, "values": {"magnetic_order": "none", "kind_of_order_is_decided_in_this_method": true, "net_moment_μB_per_formula_unit": 0.0}, "ground_state": {"method": "r²SCAN", "program": "dft", "energy_above_hull_meV_per_atom": 168}}